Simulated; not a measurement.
{"formula": "SrSnSe2", "space_group": "R-3m", "property": "band gap", "method": {"name": "HSE06, without phonons or spin–orbit coupling, but for the values that name the coupling", "program": "dft", "known_error": "In our tests on 150 semiconductors to which it gave 1 to 4 eV, HSE06 missed the measured gap by 0.3 eV on average, and was up to about 1 eV too narrow in ionic ones."}, "notes": ["The change that spin–orbit coupling makes to the gap is from HSE06 made self-consistent with it.", "In our tests on 16 gaps under 4 eV, HSE06 with the coupling was 0.2 eV narrower than measured on average, and it can be 1 eV narrower in an ionic crystal.", "Coordinates of k are in the reciprocal axes of the conventional cell."], "caution": "The crystal's structure or ground state is in some doubt; see the notes after the results.", "structure": {"cell": {"a": 4.34, "c": 21.381}, "sites": [["Sr", "3a", 0, 0, 0], ["Sn", "3b", 0, 0, 0.5], ["Se", "6c", 0, 0, 0.2482]], "relaxed_in": "r²SCAN+rVV10", "starting_structure": "a calculated one from the Alexandria database"}, "values": {"band_gap_eV": 1.59, "gap_type": "direct", "valence_top_at": "zone-boundary point k = (0, 0, 1.5)", "conduction_bottom_at": "zone-boundary point k = (0, 0, 1.5)", "least_direct_gap_eV": 1.59, "band_gap_with_spin_orbit_eV": 1.53, "least_direct_gap_with_spin_orbit_eV": 1.53}, "ground_state": {"method": "r²SCAN+rVV10", "program": "dft", "energy_above_hull_meV_per_atom": 75, "band_gap_eV": 1.32, "band_gap_with_spin_orbit_eV": 1.26, "magnetic_order": "none"}, "notes_on_the_results": {"notes": ["The remaining notes are on the crystal's structure and ground state.", "Another structure of this formula, one from Alexandria in space group Cm, lies 57 meV per atom below the crystal."]}, "run_times": {"this_property": ["HSE06 single point with band energies (4 atoms, 108 k-points, bands at 3 k-points): 16 s on 16 vCPUs (Intel Xeon).", "HSE06 single point (4 atoms, 32 k-points): 6 s on 16 vCPUs (Intel Xeon).", "HSE06+SOC single point (4 atoms, 32 k-points): 19 s on 16 vCPUs (Intel Xeon).", "Together these used 11 vCPU-minutes."]}}